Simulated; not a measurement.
{"formula": "Sr2BiSbO6", "space_group": "C2/m", "property": "electronic permittivity and Born charges", "method": {"name": "HSE06 perturbation theory, with the ions held, on the structure from r²SCAN", "program": "dft", "known_error": "In our tests of HSE06 on 19 crystals without moments, the electronic permittivity was typically 2% from the measured one, and at worst 35% too low."}, "notes": ["The indices and the reflectance, at normal incidence, hold well below the gap and above the vibrations, and the polarisability is by Clausius and Mossotti's relation. A single permittivity is a mean over directions, and the single index and the reflectance follow from the mean electronic permittivity. The principal indices are listed lowest first, and the birefringence is their spread.", "Tensors have x along a and y in the plane of a and b, and a Born tensor is that of the atom at its site's listed position, with a row for each direction of the field. An element's sites are numbered in the structure's order.", "The structure's stability wasn't tested in HSE06.", "The values leave out spin–orbit coupling.", "The remaining notes are on the crystal's structure and ground state.", "With spin–orbit coupling a gap in r²SCAN is usually too narrow, so it needn't be nearer the real one than the gap without."], "values": {"electronic_permittivity": 4.39, "refractive_index": 2.1, "principal_refractive_indices": [2.076, 2.086, 2.126], "birefringence": 0.049, "reflectance_below_the_gap": 0.125, "electronic_polarisability_Å3_per_formula_unit": 18.7, "electronic_permittivity_tensor": [[4.35, 0, 0.02], [0, 4.31, 0], [0.02, 0, 4.52]], "born_charges_e": [{"site": "Sr", "mean": 2.52, "tensor": [[2.44, 0, -0.12], [0, 2.52, 0], [-0.07, 0, 2.59]]}, {"site": "Bi", "mean": 4.77, "tensor": [[4.6, 0, -0.34], [0, 4.45, 0], [0.43, 0, 5.25]]}, {"site": "Sb", "mean": 5.63, "tensor": [[5.68, 0, 1.0], [0, 5.74, 0], [-0.9, 0, 5.46]]}, {"site": "O1", "mean": -2.59, "tensor": [[-3.25, 0, -1.09], [0, -1.68, 0], [-0.97, 0, -2.84]]}, {"site": "O2", "mean": -2.56, "tensor": [[-2.16, 0.68, 0.44], [0.66, -2.97, -0.99], [0.64, -0.89, -2.55]]}]}, "structure": {"cell": {"a": 10.149, "b": 5.91, "c": 5.977, "beta": 124.51}, "sites": [["Sr", "4i", 0.246, 0, 0.7297], ["Bi", "2a", 0, 0, 0], ["Sb", "2d", 0, 0.5, 0.5], ["O", "4i", 0.2732, 0, 0.173], ["O", "8j", 0.0576, 0.2641, 0.3309]], "relaxed_in": "r²SCAN", "starting_structure": "a calculated one from the Alexandria database"}, "ground_state": {"method": "r²SCAN", "program": "dft", "energy_above_hull_meV_per_atom": 18, "magnetic_order": "none"}, "notes_on_the_results": {"notes": ["The remaining notes are on the crystal's structure and ground state.", "Another structure of this formula, one from Alexandria in space group P2_1/c, lies 13 meV per atom below the crystal.", "Without spin–orbit coupling, a wide gap in r²SCAN of an oxide of Bi is typically within about 10% of the measured edge of absorption."]}, "run_times": {"this_property": ["HSE06 single point (10 atoms, 16 k-points): 12 s on 16 vCPUs (Intel Xeon).", "HSE06 DFPT permittivity and Born charges with their ground state (10 atoms, 16 k-points, 144-point k-mesh for the field's response in a reduced basis, 384-point k-mesh for the sum of the electric susceptibility, 2×2×2 k-mesh for the exact exchange in that response): 14 min on 32 vCPUs (Intel Xeon).", "Together these used 7.3 vCPU-hours."]}}